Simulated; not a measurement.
{"material": "amorphous SiO₂/largely crystalline HfO₂ with an oxide layer of 75% Na and 25% Li", "family": "dipole layers between amorphous silica and largely crystalline hafnia", "design": {"dopant": "Li", "codopant": "Na", "share": 75}, "added_cations_1e14_per_cm2": {"Li": 1.81, "Na": 5.44}, "method": "Learned potentials made this structure. NEP89 quenched the two films, and PET-MAD relaxed them, and then, with every mass set to 25 u, melted the middle of the stack at 5000 K, held it at 3200 K for 4.5 ps, cooled it to 1400 K in 9 ps and then to 100 K, and relaxed it. r²SCAN at 500 eV (PAW, Γ point, dipole correction) then relaxed it for up to 12 steps, towards 0.12 eV/Å. Atoms tagged 0 stayed where the potentials put them, and those tagged 2 moved as one body. The undoped stacks' and crystalline oxides' values were calculated beforehand in the DFT code, with the same PAW files. A threshold shift is the vacuum step of a blank, which is the same stack with a layer of HfO₂, less this stack's.", "check_against_measurements": "This method missed its check: for six elements, differences between mean shifts were 0.32 V off, where 0.25 was allowed and predicting no change gives 0.44. That supports a large change's direction, and not its size. The other quantities are unchecked. No measured shift was compared for Li. No measured shift was compared for Na.", "limits": "There is no silicon channel, gate metal or fixed charge, and the layer was put at the interface by hand. The potentials have no explicit long-range electrostatics. PET-MAD's energies favour large dipoles more than r²SCAN's do, so it probably exaggerates differences between layers. The slab's free faces can set its gap. The melt's height is fixed by an assumed volume for each oxide, which the added thickness mostly repeats.", "note": "This is one small glass. Its step scatters from glass to glass by 0.6 to 1.2 V, depending on the layer, so only the mean of many is a prediction. A state's shares are as the DFT code divides it among the atoms, and another division would give other shares.", "zero_of_the_shifts": "The blank only adds HfO₂ to HfO₂, which should shift nothing, yet its vacuum step lies 0.26 ± 0.05 V from that of the stack with no layer, for an unknown cause. So the zero of these shifts is unsure by about that much, and those from the blank were mostly more negative than the measured ones.", "threshold_shift_of_all_cells_V": {"mean": -1.454, "standard_error": 0.088, "cells": 125, "mean_from_the_stack_with_no_layer": -1.189}, "r2SCAN": {"vacuum_step_hafnia_less_silica_eV": -0.574, "slab_gap_eV": 4.012, "highest_filled_state_shares": {"Si": 0.01, "O": 0.93, "Hf": 0.05, "Na": 0.01, "Li": 0.01}, "lowest_empty_state_shares": {"Si": 0.01, "O": 0.42, "Hf": 0.54, "Na": 0.02, "Li": 0.0}, "threshold_shift_V": -0.388, "largest_force_left_eV_per_angstrom": 0.102, "dopants": {"Li": {"effective_coordination_number": 2.78, "oxygen_bond_angstrom": 1.972, "share_of_its_oxygens_on_Si": 0.5, "share_of_its_oxygens_on_Hf": 0.67}, "Na": {"effective_coordination_number": 4.01, "oxygen_bond_angstrom": 2.385, "share_of_its_oxygens_on_Si": 0.67, "share_of_its_oxygens_on_Hf": 0.52}}, "Si_O_Si_bridges": 43, "oxygens_on_one_Si": 10, "O_O_bonds": 0}, "structure_from_the_learned_potentials": {"cell_angstrom": [10.5, 10.5, 28.0], "elements": "Si O Si O O Si Si O Si O O O O Si O Si O O O O Si O Si O O Si Si Si O O O O Si O O Si O O O Si O O O Si O Si O O O O O O O Si Si O O O O O O O Si Si Si O Si O O Si O O Hf Hf Hf Hf Hf O O O Hf Hf O Hf Hf O O O O O O Hf O O O O O O Hf Hf O Hf O O O O O O Hf O O O Hf O Hf O Hf Hf O O O O O Hf O Hf O O O O O Hf Hf O Hf Hf O O O O O O O O Na O Na Li O O Li Na Na Na O Na", "tags": "111100101001000000000101111000010101001010100010101100110001111111110011222122222111221121121212111112121112121222121121221212121221122121112122111111111111", "positions_angstrom": [[7.27, 4.813, 9.145], [5.446, 2.455, 11.782], [2.838, 10.085, 16.308], [3.116, 1.886, 12.585], [0.617, 8.298, 5.826], [5.634, 7.336, 8.507], [5.784, 4.032, 11.588], [6.863, 6.361, 8.957], [10.119, 8.344, 11.786], [8.092, 10.269, 7.903], [0.619, 5.64, 5.962], [5.099, 8.143, 9.834], [3.835, 1.949, 5.336], [0.667, 4.243, 6.792], [4.625, 6.351, 7.681], [8.202, 0.136, 6.308], [4.425, 3.103, 7.578], [7.179, 9.641, 5.496], [0.771, 4.534, 8.391], [8.822, 2.155, 8.537], [4.677, 1.736, 8.416], [6.171, 4.041, 10.004], [8.435, 2.931, 7.17], [2.696, 9.47, 9.685], [6.965, 4.518, 12.57], [3.25, 6.02, 11.475], [4.175, 1.469, 11.441], [1.352, 7.004, 6.422], [7.817, 1.752, 6.185], [5.42, 7.312, 5.335], [9.778, 3.491, 6.47], [0.481, 8.491, 10.396], [3.579, 0.453, 5.979], [9.964, 1.952, 12.213], [2.006, 3.444, 6.36], [3.892, 8.941, 10.633], [9.753, 10.49, 5.828], [1.272, 7.04, 8.056], [3.465, 7.729, 11.687], [5.799, 8.831, 5.901], [4.426, 10.277, 11.451], [2.869, 7.014, 5.874], [2.635, 4.127, 15.115], [7.788, 0.97, 8.951], [6.238, 1.427, 8.74], [0.658, 9.84, 6.324], [8.596, 4.874, 10.062], [2.009, 0.063, 5.77], [0.394, 5.826, 10.515], [0.725, 9.852, 7.933], [8.21, 0.649, 10.459], [9.494, 9.805, 12.126], [3.978, 0.544, 7.557], [3.627, 3.347, 6.182], [9.428, 5.724, 11.15], [0.443, 0.532, 10.231], [5.976, 8.555, 7.494], [4.214, 4.76, 5.583], [7.401, 4.099, 7.693], [0.283, 7.831, 13.142], [8.908, 7.276, 11.314], [3.872, 1.796, 9.852], [8.058, 5.173, 13.618], [1.33, 5.851, 9.2], [9.657, 0.729, 11.291], [4.742, 5.317, 11.687], [1.079, 9.723, 9.515], [9.445, 5.074, 12.655], [4.566, 9.791, 5.418], [4.319, 6.324, 6.078], [1.427, 9.499, 16.981], [2.811, 5.846, 9.877], [6.816, 4.339, 21.133], [9.404, 2.586, 22.232], [4.153, 9.588, 22.225], [2.604, 4.17, 17.195], [9.406, 9.585, 22.229], [8.257, 0.839, 22.657], [5.407, 6.086, 20.649], [2.686, 6.088, 20.844], [1.57, 4.339, 21.136], [5.158, 6.018, 18.508], [3.827, 10.43, 17.548], [0.153, 2.504, 18.537], [9.403, 6.084, 22.231], [5.448, 4.341, 22.608], [9.325, 7.828, 18.886], [1.324, 4.362, 19.005], [0.197, 7.841, 22.598], [4.057, 7.812, 18.628], [9.084, 6.237, 16.897], [1.57, 7.839, 21.128], [6.949, 2.633, 17.05], [8.256, 4.339, 22.66], [2.715, 0.648, 15.137], [0.196, 4.334, 22.606], [5.332, 3.14, 14.466], [1.263, 6.01, 16.936], [2.566, 7.524, 17.286], [3.597, 2.494, 14.671], [6.258, 0.836, 18.901], [6.819, 7.834, 21.13], [3.822, 5.954, 16.9], [2.683, 2.591, 20.848], [3.28, 8.604, 15.7], [4.035, 2.662, 16.88], [6.538, 6.12, 16.968], [0.158, 2.581, 20.65], [5.384, 2.724, 18.406], [7.938, 6.084, 20.838], [1.318, 7.777, 18.941], [5.404, 2.597, 20.649], [6.82, 0.838, 21.13], [2.683, 9.589, 20.837], [0.024, 9.636, 18.465], [5.446, 0.84, 22.597], [7.79, 0.594, 16.94], [5.262, 9.507, 18.542], [8.257, 7.831, 22.657], [9.315, 0.971, 18.243], [7.932, 2.59, 20.843], [3.006, 7.842, 22.655], [9.331, 4.158, 18.319], [4.154, 2.59, 22.234], [6.545, 9.407, 16.991], [1.567, 0.838, 21.13], [8.151, 1.071, 15.184], [3.006, 0.837, 22.656], [1.119, 2.792, 16.903], [0.155, 9.59, 20.644], [5.447, 7.839, 22.601], [7.917, 7.806, 17.46], [7.838, 4.528, 17.014], [3.006, 4.342, 22.665], [4.155, 6.089, 22.234], [10.438, 6.021, 18.495], [5.406, 9.584, 20.642], [6.573, 7.792, 19.023], [4.066, 4.302, 18.782], [6.601, 4.393, 18.902], [0.162, 6.084, 20.651], [8.175, 4.262, 14.966], [0.197, 0.834, 22.604], [7.929, 9.586, 20.848], [1.266, 3.295, 11.884], [2.274, 5.376, 12.496], [2.362, 8.828, 13.561], [7.052, 2.541, 14.738], [7.72, 6.704, 13.926], [1.222, 0.791, 19.066], [9.182, 7.859, 14.24], [4.94, 5.405, 14.912], [6.662, 7.44, 11.921], [10.132, 1.556, 14.409], [9.108, 9.36, 16.878], [1.028, 5.653, 14.232]]}, "structure_after_r2SCAN": {"cell_angstrom": [10.5, 10.5, 28.0], "elements": "Si O Si O O Si Si O Si O O O O Si O Si O O O O Si O Si O O Si Si Si O O O O Si O O Si O O O Si O O O Si O Si O O O O O O O Si Si O O O O O O O Si Si Si O Si O O Si O O Hf Hf Hf Hf Hf O O O Hf Hf O Hf Hf O O O O O O Hf O O O O O O Hf Hf O Hf O O O O O O Hf O O O Hf O Hf O Hf Hf O O O O O Hf O Hf O O O O O Hf Hf O Hf Hf O O O O O O O O Na O Na Li O O Li Na Na Na O Na", "tags": "111100101001000000000101111000010101001010100010101100110001111111110011222122222111221121121212111112121112121222121121221212121221122121112122111111111111", "positions_angstrom": [[7.167, 4.787, 9.127], [5.34, 2.384, 11.719], [2.206, 9.31, 15.896], [2.888, 1.583, 12.306], [0.617, 8.298, 5.826], [5.634, 7.336, 8.507], [5.591, 3.969, 11.46], [6.863, 6.361, 8.957], [9.87, 8.23, 11.732], [8.092, 10.269, 7.903], [0.619, 5.64, 5.962], [5.031, 8.1, 9.793], [3.835, 1.949, 5.336], [0.667, 4.243, 6.792], [4.625, 6.351, 7.681], [8.202, 0.136, 6.308], [4.425, 3.103, 7.578], [7.179, 9.641, 5.496], [0.771, 4.534, 8.391], [8.822, 2.155, 8.537], [4.677, 1.736, 8.416], [5.961, 4.053, 9.886], [8.435, 2.931, 7.17], [2.573, 9.391, 9.768], [6.739, 4.587, 12.398], [3.112, 6.043, 11.522], [4.111, 1.35, 11.314], [1.352, 7.004, 6.422], [7.817, 1.752, 6.185], [5.42, 7.312, 5.335], [9.778, 3.491, 6.47], [0.288, 8.396, 10.353], [3.579, 0.453, 5.979], [9.815, 1.865, 12.249], [2.006, 3.444, 6.36], [3.862, 8.896, 10.605], [9.753, 10.49, 5.828], [1.272, 7.04, 8.056], [3.495, 7.696, 11.683], [5.799, 8.831, 5.901], [4.508, 10.224, 11.311], [2.869, 7.014, 5.874], [1.908, 3.307, 14.626], [7.788, 0.97, 8.951], [6.238, 1.427, 8.74], [0.658, 9.84, 6.324], [8.458, 4.716, 10.079], [2.009, 0.063, 5.77], [0.222, 5.766, 10.515], [0.725, 9.852, 7.933], [8.114, 0.647, 10.468], [9.311, 9.7, 12.076], [3.978, 0.544, 7.557], [3.627, 3.347, 6.182], [9.249, 5.618, 11.148], [0.319, 0.443, 10.258], [5.976, 8.555, 7.494], [4.214, 4.76, 5.583], [7.401, 4.099, 7.693], [-0.033, 7.635, 13.075], [8.658, 7.152, 11.265], [3.808, 1.785, 9.78], [7.832, 4.883, 13.594], [1.207, 5.864, 9.224], [9.541, 0.646, 11.317], [4.468, 5.13, 11.678], [0.964, 9.65, 9.537], [9.234, 4.921, 12.638], [4.566, 9.791, 5.418], [4.319, 6.324, 6.078], [0.739, 8.707, 16.442], [2.65, 5.865, 9.957], [6.029, 3.491, 20.602], [8.616, 1.738, 21.701], [3.366, 8.74, 21.694], [1.819, 3.381, 16.745], [8.618, 8.738, 21.698], [7.469, -0.008, 22.126], [4.62, 5.239, 20.118], [1.898, 5.24, 20.313], [0.782, 3.491, 20.605], [4.416, 5.195, 17.979], [3.096, 9.685, 17.196], [-0.636, 1.662, 18.018], [8.615, 5.237, 21.7], [4.66, 3.494, 22.077], [8.557, 7.076, 18.241], [0.555, 3.525, 18.478], [-0.591, 6.993, 22.067], [3.324, 6.992, 18.174], [8.3, 5.31, 16.534], [0.782, 6.992, 20.597], [6.197, 1.751, 16.62], [7.468, 3.491, 22.129], [2.261, -0.182, 14.663], [-0.591, 3.486, 22.075], [4.782, 2.598, 14.315], [0.495, 5.233, 16.438], [1.841, 6.74, 16.856], [3.091, 1.768, 14.404], [5.541, -0.026, 18.421], [6.031, 6.986, 20.599], [3.024, 5.138, 16.436], [1.895, 1.743, 20.317], [2.739, 7.823, 15.384], [3.215, 1.807, 16.495], [5.758, 5.254, 16.406], [-0.629, 1.733, 20.119], [4.621, 1.863, 17.946], [7.15, 5.237, 20.307], [0.537, 6.968, 18.435], [4.616, 1.749, 20.117], [6.032, -0.009, 20.599], [1.895, 8.742, 20.305], [-0.738, 8.815, 17.897], [4.658, -0.008, 22.066], [7.062, -0.194, 16.322], [4.581, 8.666, 18.016], [7.469, 6.984, 22.126], [8.56, 0.116, 17.659], [7.145, 1.743, 20.312], [2.219, 6.995, 22.124], [8.541, 3.264, 17.87], [3.366, 1.742, 21.703], [5.811, 8.626, 16.384], [0.78, -0.009, 20.599], [7.503, 0.429, 14.632], [2.219, -0.011, 22.124], [0.309, 2.001, 16.363], [-0.632, 8.742, 20.113], [4.66, 6.991, 22.07], [7.171, 6.965, 16.75], [7.048, 3.655, 16.572], [2.218, 3.494, 22.134], [3.367, 5.242, 21.703], [9.664, 5.203, 17.996], [4.618, 8.737, 20.11], [5.859, 6.953, 18.42], [3.308, 3.485, 18.291], [5.822, 3.556, 18.397], [-0.625, 5.236, 20.12], [7.759, 3.594, 14.583], [-0.591, -0.014, 22.073], [7.142, 8.738, 20.317], [1.132, 3.17, 12.168], [2.183, 5.614, 12.697], [2.052, 8.291, 13.313], [6.489, 1.933, 13.993], [7.588, 6.367, 14.188], [0.443, -0.048, 18.531], [8.989, 7.887, 14.412], [3.896, 4.812, 14.34], [6.482, 7.255, 12.244], [9.531, 1.608, 14.417], [8.42, 8.532, 16.181], [0.523, 5.412, 14.074]]}, "run_times": ["melt and quench of 2 cells with the learned potential PET-MAD, 64 runs (156 atoms): 2,071 to 7,393 s each on 4 vCPUs (AMD EPYC, Intel Xeon).", "r²SCAN relaxation, 126 runs (156 atoms): 105 to 1,042 s each on 16 vCPUs (AMD EPYC, Intel Xeon).", "HSE06 single point, 4 runs (156 atoms): 309 to 415 s each on 16 vCPUs (AMD EPYC)."]}